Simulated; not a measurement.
{"property": "energy of a planar fault", "host": "AlN", "host_structure": "wurtzite", "fault": "I2 stacking fault on (0 0 0 1)", "condition": "+2% of biaxial strain", "series": ["The I2 stacking fault on (0 0 0 1) in wurtzite AlN, by biaxial strain"], "definition": "The energy is the excess over the perfect crystal, for each unit of the fault's area. The strain lies in the fault's plane, and the crystal is free along the normal.", "method": "r²SCAN, with plane waves and PAW, in a periodic cell of 40 atoms with no vacuum, and one fault in its 49 Å. The stacking defines the structure, so none was searched for. The atoms and the cell relaxed along the normal, keeping the threefold symmetry. The plane waves faded out smoothly about a cutoff of 510 eV, with Gaussian smearing of 0.01 eV, and energies are taken to zero width. It was relaxed on 9×9×1 k-points, and its energy is on 15×15×1. The DFT code's search for lower electronic states ran on each final structure, and included magnetic ones. HSE06, PBEsol and LDA repeated it as single points on r²SCAN's structures, at 480, 480 and 480 eV. The structures were scaled by 1.002 for PBEsol and 0.994 for LDA, which brings the pure host to that functional's own volume. HSE06 took the coarser mesh, and its energies add r²SCAN's change from that to the finer one. TASK gave band edges alone. There is no spin–orbit coupling, and no vibration or temperature. Neighbours are listed out to 2.30 Å, or to 1.22 times the nearest one's distance if that is more.", "known_errors": "Against measured intrinsic, I2 and single Shockley faults in 20 semiconductors, the median error was 10% (6 mJ/m²) in r²SCAN, 11% in HSE06, 18% in PBEsol and 29% in LDA. r²SCAN missed by a factor of 1.7 to 4.6 in ZnO, where it was low, and in GaN, InN, BeO, ZnS and ZnSe, where it was high. Other stackings' energies weren't checked. Cells half as long again moved 14 faults' energies by 1.2 mJ/m² (0.5%) on average, and at most by 9 (2.5%). The effect of strain or of carriers hasn't been checked against measurements.", "fault_energy_mJ_per_m2": {"r2SCAN": 279, "HSE06": 306, "PBEsol": 265, "LDA": 274}, "agreement": "The methods agree on the sign. They span 41, or 15% of their mean size.", "band_edges": {"about": "These are one-electron levels of the repeated cell, with no exciton. Each shift is from the perfect crystal's edge, aligned by the atoms' potentials midway between faults, and a narrowing over the gap means that the bands overlap. r²SCAN looked for the edges at the crystal's valleys and along lines of the plane's zone, and the other functionals took its best k-points, which are in the cell's first two reciprocal vectors. A share is a level's within 6 Å of a fault's middle, where 25% of the atoms lie. A level that the fault binds weakly or repels depends on the faults' spacing, and on the field that their steps of potential leave between them. A shift away from the gap comes from the repetition, and a lone fault has none. Against 12 measured falls of an exciton's energy at stacking faults, HSE06's narrowing had a median error of 23% (0.03 eV). It was within 15% for six of seven faults in 4H-SiC and 78% too large for the (4,1) fault, and 31 to 52% too small in GaN, ZnO and GaAs. Other boundaries' levels weren't checked. Cells half as long again moved five narrowings by 0.02 eV (14%) on average, and more than doubled 3C-SiC's, which is polar.", "HSE06": {"perfect_gap_eV": 5.167, "narrowing_eV": 0.352, "last_filled_level": {"shift_eV": 0.075, "share_near_a_fault": 0.29, "k_in_the_plane": [0.0, 0.0]}, "first_empty_level": {"shift_eV": -0.278, "share_near_a_fault": 0.98, "k_in_the_plane": [0.5, 0.0]}}, "r2SCAN": {"perfect_gap_eV": 4.481, "narrowing_eV": 0.289, "last_filled_level": {"shift_eV": 0.079, "share_near_a_fault": 0.3, "k_in_the_plane": [0.025, 0.0]}, "first_empty_level": {"shift_eV": -0.21, "share_near_a_fault": 0.98, "k_in_the_plane": [0.5, 0.0]}}, "TASK": {"perfect_gap_eV": 5.478, "narrowing_eV": 0.532, "last_filled_level": {"shift_eV": 0.1, "share_near_a_fault": 0.31, "k_in_the_plane": [0.0, 0.0]}, "first_empty_level": {"shift_eV": -0.432, "share_near_a_fault": 0.99, "k_in_the_plane": [0.5, 0.0]}}, "agreement_on_the_narrowing": "The methods agree on the sign. They span 0.243, or 62% of their mean size."}, "rise_in_an_electron's_potential_energy_across_the_fault_towards_the_cation_face_eV": {"r2SCAN": -0.724, "HSE06": -0.722, "PBEsol": -0.685, "LDA": -0.701}, "at_the_fault_r2SCAN": {"energy_for_each_cell_of_the_plane_meV": 151.2, "area_of_that_cell_ang2": 8.7, "on_the_coarser_mesh_mJ_per_m2": 279, "expansion_along_the_normal_ang": 0.109, "layers_by_cubic_or_hexagonal_stacking": "hhhhhhhhhcchhhhhhhhh", "nearest_inequivalent_atoms": [{"element": "N", "height_ang": -5.24, "stacking": "hexagonal", "neighbours_ang": "1 Al at 1.902, 3 Al at 1.914", "bader_charge_e": -2.5}, {"element": "Al", "height_ang": -4.68, "stacking": "hexagonal", "neighbours_ang": "1 N at 1.902, 3 N at 1.914", "bader_charge_e": 2.5}, {"element": "N", "height_ang": -2.78, "stacking": "hexagonal", "neighbours_ang": "1 Al at 1.902, 3 Al at 1.914", "bader_charge_e": -2.49}, {"element": "Al", "height_ang": -2.22, "stacking": "cubic", "neighbours_ang": "3 N at 1.914, 1 N at 1.920", "bader_charge_e": 2.49}, {"element": "N", "height_ang": -0.3, "stacking": "cubic", "neighbours_ang": "4 Al at 1.919", "bader_charge_e": -2.48}, {"element": "Al", "height_ang": 0.28, "stacking": "cubic", "neighbours_ang": "4 N at 1.919", "bader_charge_e": 2.49}, {"element": "N", "height_ang": 2.2, "stacking": "cubic", "neighbours_ang": "4 Al at 1.918", "bader_charge_e": -2.49}, {"element": "Al", "height_ang": 2.78, "stacking": "hexagonal", "neighbours_ang": "1 N at 1.902, 3 N at 1.918", "bader_charge_e": 2.49}, {"element": "N", "height_ang": 4.68, "stacking": "hexagonal", "neighbours_ang": "1 Al at 1.902, 3 Al at 1.914", "bader_charge_e": -2.5}, {"element": "Al", "height_ang": 5.24, "stacking": "hexagonal", "neighbours_ang": "1 N at 1.902, 3 N at 1.914", "bader_charge_e": 2.5}]}, "perfect_crystal_r2SCAN": {"space_group": "P6_3mc (186)", "unstrained_cell_to_which_the_indices_refer": {"a_ang": 3.107, "b_ang": 3.107, "c_ang": 4.979, "alpha": 90.0, "beta": 90.0, "gamma": 120.0}, "bulk_modulus_at_fixed_shape_and_sites_GPa": 211, "unstrained_gap_eV": 4.91, "stress_xx_yy_zz_GPa_tension_positive": [9.0, 9.0, 0.0], "atoms": [{"element": "N", "neighbours_ang": "1 Al at 1.905, 3 Al at 1.912", "bader_charge_e": -2.5}, {"element": "Al", "neighbours_ang": "1 N at 1.905, 3 N at 1.912", "bader_charge_e": 2.5}]}, "structure_r2SCAN": {"space_group": "R3m (160)", "cell_ang": [[3.169, 0.0, 0.0], [1.585, 2.745, 0.0], [-1.585, -0.915, 49.325]], "atoms_ang": ["Al 0.000 0.000 -0.051", "N 0.000 0.000 1.851", "Al 1.585 0.915 2.411", "N 1.585 0.915 4.314", "Al 0.000 0.000 4.874", "N 0.000 0.000 6.777", "Al 1.585 0.915 7.337", "N 1.585 0.915 9.239", "Al 0.000 0.000 9.800", "N 0.000 0.000 11.702", "Al 1.585 0.915 12.263", "N 1.585 0.915 14.165", "Al 0.000 0.000 14.726", "N 0.000 0.000 16.628", "Al 1.585 0.915 17.189", "N 1.585 0.915 19.091", "Al 0.000 0.000 19.651", "N 0.000 0.000 21.554", "Al 1.585 0.915 22.116", "N 1.585 0.915 24.036", "Al 3.169 1.830 24.614", "N 3.169 1.830 26.533", "Al 0.000 0.000 27.108", "N 0.000 0.000 29.010", "Al 3.169 1.830 29.570", "N 3.169 1.830 31.472", "Al 0.000 0.000 32.033", "N 0.000 0.000 33.935", "Al 3.169 1.830 34.496", "N 3.169 1.830 36.398", "Al 0.000 0.000 36.959", "N 0.000 0.000 38.861", "Al 3.169 1.830 39.422", "N 3.169 1.830 41.324", "Al 0.000 0.000 41.885", "N 0.000 0.000 43.787", "Al 3.169 1.830 44.347", "N 3.169 1.830 46.250", "Al 0.000 0.000 46.810", "N 0.000 0.000 48.712"]}, "run_times": ["r²SCAN relaxation of the perfect crystal, in the DFT code (4 atoms): 10 s on 8 vCPUs (AMD EPYC).", "r²SCAN relaxation of a fault, with single points of it and of the perfect crystal, in the DFT code (40 atoms): 611 s on 16 vCPUs (Intel Xeon).", "HSE06 single points on r²SCAN's structures, in the DFT code (40 atoms): 535 s on 16 vCPUs (AMD EPYC 9755).", "PBEsol search for the perfect crystal's volume, in the DFT code (4 atoms): 4 s on 8 vCPUs (AMD EPYC).", "PBEsol single points on r²SCAN's structures, in the DFT code (40 atoms): 53 s on 16 vCPUs (AMD EPYC).", "LDA search for the perfect crystal's volume, in the DFT code (4 atoms): 4 s on 8 vCPUs (AMD EPYC).", "LDA single points on r²SCAN's structures, in the DFT code (40 atoms): 94 s on 16 vCPUs (AMD EPYC 9755).", "TASK single points on r²SCAN's structures, in the DFT code (40 atoms): 227 s on 16 vCPUs (Intel Xeon)."]}